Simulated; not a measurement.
{"material": "Au(111) on Pt₂Si(101) (ThH₂ structure)", "family": "metal films on silicides and a germanide", "design": {"metal": "Au(111)", "substrate": "Pt2Si(101)"}, "interface": "Au(111) on Pt₂Si(101) (ThH₂ structure)", "metal_structure": "fcc", "model": "A clean film on a clean face, at 0 K. It is strained to a common cell with at least six of its atoms to a layer, and never to a smaller one or a multiple of that, even where the two lattices match, so it usually meets the face at many different sites. The work of adhesion is the work to part them, or twice the metal's surface energy if that is less. The contact angle follows from it by the Young–Dupré equation.", "method": "r²SCAN+rVV10 with PAW at 450 eV, in the DFT code. The learned potential PET-MAD searched for the face's reconstruction and the film's placing, and DFT relaxed the lowest that it found, with the ceramic's lower half held and the film's outer layers rigid. There is no dipole correction. Each material's crystal and surface energy, and an insulator's band edges, were calculated once beforehand, and aren't among this design's timed runs.", "check_against_measurements": {"summary": "No measurement of wetting was found for these crystals, so the values are unchecked. On insulating oxides and halides, the same method's changes were 0.73 J/m² off, against 0.84 for predicting none.", "properties": {}}, "work_of_adhesion_J_per_m2": 2.28, "work_to_part_J_per_m2": 2.28, "work_to_part_before_sides_relax_J_per_m2": 2.47, "work_to_part_by_PET_MAD_J_per_m2": 1.66, "given_back_as_sides_relax_J_per_m2": {"film": 0.11, "ceramic": 0.08}, "contact_angle_degrees": 30, "metal_surface_energy_J_per_m2": 1.22, "ceramic_surface_energy_mean_of_both_faces_J_per_m2": 1.71, "first_layer_above_highest_ceramic_atom_angstrom": 2.21, "first_layer_to_nearest_ceramic_atom": {"Au–Pt": {"least_angstrom": 2.64, "mean_angstrom": 2.76, "film_atoms": 13, "film_atoms_near_the_least": 13, "near_means_within_angstrom": 0.35}, "Au–Si": {"least_angstrom": 2.71, "mean_angstrom": 3.22, "film_atoms": 13, "film_atoms_near_the_least": 3, "near_means_within_angstrom": 0.35}}, "in_the_top_angstrom_of_a_cell_of_the_bare_face": "1 Pt and 1 Si", "area_angstrom2": 98.0, "film_principal_strains": [0.0403, -0.0042], "angle_as_laid_between_film_shortest_in_plane_bond_and_face_shortest_repeat_degrees": 5.4, "k_mesh": [3, 3, 1], "crystals": ["Pt₂Si is indexed in I4/mmm, with a = 3.935 Å, c = 5.933 Å, as DFT relaxed it. It started from the Crystallography Open Database's entry 1539010, which PET-MAD relaxed first."], "structure_relaxed_by_PET_MAD": {"cell_angstrom": [[-7.873, -6.887, 0.0], [2.424, -10.331, 0.0], [0.0, 0.0, 28.284]], "elements": ["Pt", "Pt", "Pt", "Pt", "Pt", "Pt", "Pt", "Si", "Si", "Si", "Si", "Si", "Si", "Si", "Pt", "Pt", "Pt", "Pt", "Pt", "Pt", "Pt", "Pt", "Pt", "Pt", "Pt", "Pt", "Pt", "Pt", "Si", "Si", "Si", "Si", "Si", "Si", "Si", "Pt", "Pt", "Pt", "Pt", "Pt", "Pt", "Pt", "Pt", "Pt", "Pt", "Pt", "Pt", "Pt", "Pt", "Si", "Si", "Si", "Si", "Si", "Si", "Si", "Pt", "Pt", "Pt", "Pt", "Pt", "Pt", "Pt", "Au", "Au", "Au", "Au", "Au", "Au", "Au", "Au", "Au", "Au", "Au", "Au", "Au", "Au", "Au", "Au", "Au", "Au", "Au", "Au", "Au", "Au", "Au", "Au", "Au", "Au", "Au", "Au", "Au", "Au", "Au", "Au", "Au", "Au", "Au", "Au", "Au", "Au", "Au", "Au", "Au", "Au", "Au", "Au", "Au", "Au", "Au", "Au", "Au", "Au", "Au", "Au"], "positions_angstrom": [[-4.211, -11.161, 5.5], [-2.308, -7.718, 5.5], [-6.375, -7.718, 5.5], [-0.405, -4.274, 5.5], [-4.472, -4.274, 5.5], [-0.144, -11.161, 5.5], [1.759, -7.718, 5.5], [-6.214, -12.301, 6.004], [-4.311, -8.858, 6.004], [-0.505, -1.97, 6.004], [-2.408, -5.414, 6.004], [-4.051, -15.745, 6.004], [-2.147, -12.301, 6.004], [-0.244, -8.858, 6.004], [-4.113, -13.462, 6.941], [-2.21, -10.019, 6.941], [-6.277, -10.019, 6.941], [-0.307, -6.575, 6.941], [-4.374, -6.575, 6.941], [-2.471, -3.131, 6.941], [1.857, -10.019, 6.941], [-6.147, -12.338, 8.523], [-4.243, -8.895, 8.523], [-0.437, -2.007, 8.523], [-2.34, -5.451, 8.523], [-3.983, -15.782, 8.523], [-2.08, -12.338, 8.523], [-0.176, -8.895, 8.523], [-4.067, -13.487, 9.353], [-2.164, -10.043, 9.353], [-6.231, -10.043, 9.353], [-0.26, -6.599, 9.353], [-4.328, -6.599, 9.353], [-2.424, -3.156, 9.353], [1.903, -10.043, 9.353], [-4.163, -11.183, 10.17], [-2.261, -7.741, 10.177], [-6.337, -7.744, 10.196], [-0.36, -4.288, 10.198], [-4.433, -4.3, 10.174], [-0.097, -11.191, 10.188], [1.802, -7.734, 10.167], [-4.064, -13.481, 11.771], [-2.154, -10.06, 11.783], [-6.185, -10.055, 11.802], [-0.237, -6.599, 11.786], [-4.328, -6.598, 11.784], [-2.452, -3.183, 11.799], [1.89, -10.01, 11.785], [-4.14, -11.183, 12.716], [-2.232, -7.753, 12.679], [-6.286, -7.745, 12.742], [-0.329, -4.321, 12.738], [-4.403, -4.318, 12.732], [-0.088, -11.195, 12.725], [-6.065, -14.639, 12.713], [-6.11, -12.347, 13.4], [-4.199, -8.877, 13.418], [-0.431, -2.003, 13.254], [-2.338, -5.49, 13.405], [-4.009, -15.753, 13.373], [-2.105, -12.351, 13.408], [-0.207, -8.88, 13.423], [-5.361, -9.281, 15.821], [-7.05, -11.597, 15.807], [-0.76, -7.07, 15.547], [-5.615, -14.323, 15.414], [-2.258, -9.534, 15.486], [0.74, -9.8, 15.79], [-6.605, -6.663, 15.757], [-4.046, -11.833, 15.442], [-0.889, -12.109, 15.798], [-0.406, -2.092, 15.902], [-2.534, -14.486, 15.422], [-2.076, -4.42, 15.857], [-3.672, -6.917, 15.537], [-6.683, -8.266, 18.141], [-0.482, -3.815, 18.159], [-2.101, -6.214, 18.05], [0.892, -6.522, 18.002], [-3.714, -8.553, 18.022], [-0.804, -8.822, 18.006], [-5.603, -15.935, 18.061], [-5.349, -11.01, 18.075], [-2.466, -11.183, 17.988], [0.567, -11.435, 18.146], [-4.019, -13.597, 17.891], [-3.538, -3.497, 18.089], [-5.038, -5.875, 17.996], [-0.272, -0.456, 20.417], [-1.903, -2.841, 20.417], [-3.533, -5.225, 20.417], [-0.551, -5.49, 20.417], [-5.164, -7.609, 20.417], [-2.182, -7.874, 20.417], [0.8, -8.138, 20.417], [-6.794, -9.993, 20.417], [-3.812, -10.258, 20.417], [-0.83, -10.522, 20.417], [-5.442, -12.642, 20.417], [-2.46, -12.906, 20.417], [-4.091, -15.291, 20.417], [-5.257, -9.286, 22.784], [-6.887, -11.67, 22.784], [-0.644, -7.167, 22.784], [-5.536, -14.319, 22.784], [-2.274, -9.551, 22.784], [0.708, -9.816, 22.784], [-6.608, -6.637, 22.784], [-3.905, -11.935, 22.784], [-0.923, -12.2, 22.784], [-0.365, -2.134, 22.784], [-2.553, -14.584, 22.784], [-1.996, -4.518, 22.784], [-3.626, -6.902, 22.784]]}, "structure_relaxed_by_DFT": {"cell_angstrom": [[-7.873, -6.887, 0.0], [2.424, -10.331, 0.0], [0.0, 0.0, 28.284]], "elements": ["Pt", "Pt", "Pt", "Pt", "Pt", "Pt", "Pt", "Si", "Si", "Si", "Si", "Si", "Si", "Si", "Pt", "Pt", "Pt", "Pt", "Pt", "Pt", "Pt", "Pt", "Pt", "Pt", "Pt", "Pt", "Pt", "Pt", "Si", "Si", "Si", "Si", "Si", "Si", "Si", "Pt", "Pt", "Pt", "Pt", "Pt", "Pt", "Pt", "Pt", "Pt", "Pt", "Pt", "Pt", "Pt", "Pt", "Si", "Si", "Si", "Si", "Si", "Si", "Si", "Pt", "Pt", "Pt", "Pt", "Pt", "Pt", "Pt", "Au", "Au", "Au", "Au", "Au", "Au", "Au", "Au", "Au", "Au", "Au", "Au", "Au", "Au", "Au", "Au", "Au", "Au", "Au", "Au", "Au", "Au", "Au", "Au", "Au", "Au", "Au", "Au", "Au", "Au", "Au", "Au", "Au", "Au", "Au", "Au", "Au", "Au", "Au", "Au", "Au", "Au", "Au", "Au", "Au", "Au", "Au", "Au", "Au", "Au", "Au", "Au"], "positions_angstrom": [[-4.211, -11.161, 5.5], [-2.308, -7.718, 5.5], [-6.375, -7.718, 5.5], [-0.405, -4.274, 5.5], [-4.472, -4.274, 5.5], [-0.144, -11.161, 5.5], [1.759, -7.718, 5.5], [-6.214, -12.301, 6.004], [-4.311, -8.858, 6.004], [-0.505, -1.97, 6.004], [-2.408, -5.414, 6.004], [-4.051, -15.745, 6.004], [-2.147, -12.301, 6.004], [-0.244, -8.858, 6.004], [-4.113, -13.462, 6.941], [-2.21, -10.019, 6.941], [-6.277, -10.019, 6.941], [-0.307, -6.575, 6.941], [-4.374, -6.575, 6.941], [-2.471, -3.131, 6.941], [1.857, -10.019, 6.941], [-6.147, -12.338, 8.523], [-4.243, -8.895, 8.523], [-0.437, -2.007, 8.523], [-2.34, -5.451, 8.523], [-3.983, -15.782, 8.523], [-2.08, -12.338, 8.523], [-0.176, -8.895, 8.523], [-4.067, -13.487, 9.353], [-2.164, -10.043, 9.353], [-6.231, -10.043, 9.353], [-0.26, -6.599, 9.353], [-4.328, -6.599, 9.353], [-2.424, -3.156, 9.353], [1.903, -10.043, 9.353], [-4.155, -11.188, 10.165], [-2.255, -7.747, 10.174], [-6.331, -7.746, 10.194], [-0.35, -4.295, 10.194], [-4.423, -4.308, 10.173], [-0.09, -11.198, 10.187], [1.809, -7.742, 10.164], [-4.047, -13.501, 11.751], [-2.136, -10.079, 11.769], [-6.164, -10.065, 11.782], [-0.22, -6.616, 11.769], [-4.311, -6.614, 11.773], [-2.428, -3.203, 11.783], [1.907, -10.026, 11.773], [-4.115, -11.205, 12.706], [-2.206, -7.778, 12.666], [-6.258, -7.76, 12.74], [-0.299, -4.345, 12.73], [-4.373, -4.345, 12.728], [-0.065, -11.222, 12.726], [-6.043, -14.656, 12.706], [-6.092, -12.364, 13.356], [-4.17, -8.898, 13.384], [-0.401, -2.028, 13.203], [-2.298, -5.518, 13.366], [-3.98, -15.774, 13.342], [-2.077, -12.378, 13.361], [-0.183, -8.908, 13.378], [-5.395, -9.287, 15.754], [-7.092, -11.572, 15.718], [-0.752, -7.057, 15.475], [-5.595, -14.313, 15.361], [-2.237, -9.53, 15.439], [0.779, -9.778, 15.742], [-6.598, -6.68, 15.707], [-4.045, -11.791, 15.356], [-0.86, -12.075, 15.728], [-0.42, -2.076, 15.843], [-2.517, -14.478, 15.375], [-2.099, -4.389, 15.793], [-3.678, -6.921, 15.485], [-6.683, -8.273, 18.046], [-0.485, -3.819, 18.055], [-2.104, -6.214, 17.93], [0.897, -6.524, 17.882], [-3.72, -8.561, 17.905], [-0.802, -8.818, 17.898], [-5.581, -15.929, 17.972], [-5.363, -11.028, 17.964], [-2.478, -11.18, 17.879], [0.57, -11.426, 18.052], [-4.017, -13.588, 17.781], [-3.547, -3.473, 17.99], [-5.029, -5.865, 17.9], [-0.27, -0.46, 20.267], [-1.901, -2.844, 20.267], [-3.531, -5.228, 20.267], [-0.549, -5.493, 20.267], [-5.162, -7.612, 20.267], [-2.18, -7.877, 20.267], [0.802, -8.142, 20.267], [-6.792, -9.996, 20.267], [-3.81, -10.261, 20.267], [-0.828, -10.526, 20.267], [-5.441, -12.645, 20.267], [-2.459, -12.91, 20.267], [-4.089, -15.294, 20.267], [-5.255, -9.29, 22.634], [-6.885, -11.674, 22.634], [-0.642, -7.17, 22.634], [-5.534, -14.323, 22.634], [-2.273, -9.554, 22.634], [0.709, -9.819, 22.634], [-6.606, -6.641, 22.634], [-3.903, -11.939, 22.634], [-0.921, -12.204, 22.634], [-0.364, -2.138, 22.634], [-2.552, -14.588, 22.634], [-1.994, -4.522, 22.634], [-3.624, -6.906, 22.634]]}, "run_times": ["search of a film's placings with PET-MAD (115 atoms): 47 s on 16 vCPUs (AMD EPYC).", "r²SCAN+rVV10 relaxation of a slab, 5 runs (52 to 115 atoms): 52 to 353 s each on 16 vCPUs (AMD EPYC, Intel Xeon)."]}